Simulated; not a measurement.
{"formula": "GdRh5", "space_group": "P6/mmm", "property": "optical response and colour of a metal", "method": {"name": "r²SCAN", "program": "dft", "known_error": "In our tests on 21 metals, its reflectance near 633 nm missed the measured one by 4 percentage points in the median, but by 19 to 28 in copper, TiN and AuAl₂, and in an earlier test by 38 in VN."}, "notes": ["The spectrum is that of independent particles, without local fields or spin–orbit coupling. The free electrons' damping isn't calculated, but taken as 0.1 eV. The transitions between bands are smeared by 0.1 eV, and their lifetimes, which would smooth peaks and dips, are left out.", "A reflectance is a flat surface's at normal incidence, and the colour is that of its mirror reflection in daylight. They and ε are means over polarisations. The film is free-standing and has that mean ε, and the sunlight is AM1.5G. The sphere is far smaller than the wavelength, and a value for a range is a mean over photon energy.", "These are the figures of the magnetic order that is given, and can change much with that order. The plasma energy and colour can be far off if the moments are false. r²SCAN misplaces the f levels of Gd, so the transitions from or to them are unreliable.", "The lowest plasmon is taken as the first energy at which ε₁ rises through zero with an ε₂ under 2, or under 5 if that zero is sharp. The strongest peak of energy loss can lie far higher. Over 8 eV ε₁ often grazes zero, so the plasmon can be many eV wide, and another zero could have counted. Its energy hasn't been tested against measurement.", "The remaining notes are on the crystal's structure and ground state.", "r²SCAN can choose the wrong magnetic order in a metal."], "caution": "The crystal's structure or ground state is in some doubt; see the notes after the results.", "values": {"unscreened_plasma_energy_of_free_electrons_eV": 5.43, "least_unscreened_plasma_energy_over_polarisations_eV": 5.06, "polarisation_of_plasmon_and_onset": "along c", "lowest_plasmon_eV": 9.75, "interband_onset_eV": null, "reflectance_percent": {"450 nm": 64, "550 nm": 65, "633 nm": 68, "650 nm": 69}, "permittivity_at_633_nm": {"ε1": -13, "ε2": 23}, "interband_ε2": {"0.5 eV": 124, "0.75 eV": 80, "1 eV": 53, "1.25 eV": 36, "1.5 eV": 34, "2 eV": 22, "3 eV": 15, "5 eV": 7.2}, "plasmonic_quality_−ε1/ε2_at_633_nm": 0.58, "colour_CIELAB": {"L*": 85, "a*": 1, "b*": 1, "C*": 1}, "sunlight_absorbed_by_an_opaque_piece_percent": 28, "daylight_through_a_10_nm_film_percent": 18, "width_of_hyperbolic_range_eV": 0.0, "absorption_of_a_small_sphere_in_water_um2_per_um3": {"400 to 700 nm": 12, "700 to 1350 nm": 3.1}, "mean_interband_ε2_from_800_to_2500_nm": 59}, "structure": {"cell": {"a": 5.196, "c": 4.293}, "sites": [["Gd", "1a", 0, 0, 0], ["Rh", "2c", "1/3", "2/3", 0], ["Rh", "3g", 0.5, 0, 0.5]], "relaxed_in": "r²SCAN", "starting_structure": "a measured one from the Crystallography Open Database"}, "ground_state": {"method": "r²SCAN", "program": "dft", "energy_above_hull_meV_per_atom": 70, "magnetic_order": "ferromagnetic", "kind_of_order_is_decided_in_this_method": false}, "notes_on_the_results": {"notes": ["The free electrons' plasma energy is 5.43 eV (5.1 across c and 6.1 along c). The plasmon is given for light polarised along c, where the crystal conducts best. With the transitions between bands, the lowest plasmon lies at 9.75 eV, where that polarisation's ε₁ rises through zero and ε₂, with the free electrons' part, is 0.92.", "For light polarised along c, the ε₂ of the transitions between bands is already over 1 at 0.3 eV, the lowest energy that is looked at, so no onset is given. A clear window, in which it stays under 1 just above the plasmon, is looked for only where the plasmon lies under 5 eV.", "At 633 nm, by axis, ε is −8.6 + 22i across c and −23 + 24i along c. Depending on the polarisation, it reflects 64% across c and 76% along c, a contrast of 13 points by the unrounded values.", "The absorption of a small sphere of it in water has no strong, clear peak between 0.5 and 5 eV, but rises to 75 μm² per μm³ by 5 eV. The sphere's plasmon needs ε₁ near −3.5 and a small ε₂.", "The remaining notes are on the crystal's structure and ground state.", "The magnetic order is undecided, since the lowest states are too close to rank with confidence."]}, "run_times": {"this_property": ["r²SCAN single point with independent-particle optics (6 atoms, 1,200 k-points, 68 empty bands, spin-polarised): 60 min on 4 vCPUs (AMD EPYC)."]}}